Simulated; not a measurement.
{"formula": "Sc3Co", "space_group": "Pnma", "property": "magnetic ground state among collinear orders", "method": {"name": "r²SCAN", "program": "dft", "known_error": "On metals of V to Ni other than oxides and halides in our tests, it told rightly whether a magnet has a net moment or is an antiferromagnet in 82 of 96, made strong magnets' net moments 14% too large on average, and gave moments to 13 of 22 that have no magnetic order. Its competing phases and elements may have used any of our builds. Put on one zero, their energies agreed within 0.13 meV per atom in nine of ten, but about one magnetic run in fifty ended in another state."}, "notes": ["A crystal with this formula and space group has been made, but this one began from another, predicted structure, and needn't have the same arrangement of atoms.", "r²SCAN puts the magnetic metals Cr, Fe and Co too low in energy beside many of their compounds, so one that has been made can seem unstable, most of all where that element is among its competing phases."], "structure": {"cell": {"a": 6.386, "b": 8.59, "c": 5.875}, "sites": [["Sc", "4c", 0.0435, 0.25, 0.12], ["Sc", "8d", 0.1757, 0.0628, 0.6786], ["Co", "4c", 0.3966, 0.25, 0.9689]], "relaxed_in": "r²SCAN", "starting_structure": "a calculated one from the Alexandria database"}, "values": {"magnetic_order": "none", "kind_of_order_is_decided_in_this_method": true, "net_moment_μB_per_formula_unit": 0.0}, "ground_state": {"method": "r²SCAN", "program": "dft", "energy_above_hull_meV_per_atom": 19}, "notes_on_the_results": {"notes": ["No state is clearly lower than this one, of those found from ten collinear starts."]}}